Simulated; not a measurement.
{"formula": "RbCaBrCl2", "space_group": "P4/mmm", "property": "band gap", "method": {"name": "HSE06, without phonons or spin–orbit coupling, but for the values that name the coupling", "program": "dft"}, "structure": {"cell": {"a": 5.322, "c": 5.66}, "sites": [["Rb", "1a", 0, 0, 0], ["Ca", "1d", 0.5, 0.5, 0.5], ["Br", "1c", 0.5, 0.5, 0], ["Cl", "2e", 0, 0.5, 0.5]], "relaxed_in": "r²SCAN+rVV10", "starting_structure": "a calculated one from the Alexandria database"}, "values": {"band_gap_eV": 5.94, "gap_type": "indirect", "valence_top_at": "A", "conduction_bottom_at": "Γ", "least_direct_gap_eV": 6.17, "least_direct_gap_at": "Γ", "band_gap_with_spin_orbit_eV": 5.84}, "ground_state": {"method": "r²SCAN+rVV10", "program": "dft", "energy_above_hull_meV_per_atom": 29, "band_gap_eV": 5.31, "magnetic_order": "none"}, "notes_on_the_results": {"notes": ["The gap with spin–orbit coupling is HSE06's, less the 0.10 eV that the coupling takes from the gap in r²SCAN on this structure."], "on_the_method": {"known_error": "In our tests on ten ionic halides to which it gave 4 to 6 eV, HSE06 was 1.1 to 2.6 eV narrower than the measured band gap."}}, "run_times": {"this_property": ["HSE06 single point with band energies (5 atoms, 32 k-points, bands at 1 k-point): 8 s on 16 vCPUs (Intel Xeon).", "r²SCAN single point, 2 runs (5 atoms): 4 s (54 k-points) and 5 s (250 k-points) on 4 vCPUs (AMD EPYC).", "r²SCAN single point with band energies, 2 runs (5 atoms, 54 k-points): 5 s (bands at 20 k-points) and 6 s (bands at 58 k-points) on 4 vCPUs (AMD EPYC).", "r²SCAN+SOC single point with band energies (5 atoms, 54 k-points, with a search for the band edges over many further k-points): 5 s on 16 vCPUs (Intel Xeon).", "Together these used 4.8 vCPU-minutes.", "Of these, the runs added for a study of the band edges with spin–orbit coupling (methods run: r²SCAN, r²SCAN+SOC) used 2.7 vCPU-minutes.", "A calculation may also rest on runs that weren't added for it."]}}